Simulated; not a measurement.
{"formula": "HfNbCAs", "space_group": "P-6m2", "property": "Bader charges", "method": {"name": "r²SCAN, with Bader's analysis of the density", "program": "our DFT code", "known_error": "In our tests on over 100 crystals, our DFT code's and VASP's mean charges of an element differed by 0.01 e in the median, and by about 0.3 e at most, in perchlorates, where our DFT code's match a calculation with all the electrons."}, "notes": ["Sites are numbered by element in the order of the structure's list, and are given only where an element's atoms differ by 0.05 e or more.", "A Bader charge is not an oxidation state: in a salt it's usually smaller, and in an alloy it also counts how the atoms share the space.", "Our own script averages the atoms' charges, and gives any maximum of the density on a bond between two like atoms of a non-metal or metalloid to those atoms.", "Electrons between the atoms, as in an electride, count as an atom's unless the density has a maximum there.", "The values leave out spin–orbit coupling."], "values": {"mean_charges_e": {"Hf": 1.83, "Nb": 1.49, "C": -2.03, "As": -1.29}, "charges_of_unlike_sites_e": {"As1": -1.16, "As2": -1.43}, "mean_basin_volumes_Å3": {"Hf": 12.2, "Nb": 13.0, "C": 13.4, "As": 21.4}}, "structure": {"cell": {"a": 3.378, "c": 12.129}, "sites": [["Hf", "2g", 0, 0, 0.3453], ["Nb", "2h", "1/3", "2/3", 0.1489], ["C", "2i", "2/3", "1/3", 0.2465], ["As", "1a", 0, 0, 0], ["As", "1d", "1/3", "2/3", 0.5]], "relaxed_in": "r²SCAN", "starting_structure": "a calculated one from the Open Quantum Materials Database"}, "ground_state": {"method": "r²SCAN", "program": "our DFT code", "energy_above_hull_meV_per_atom": 12, "magnetic_order": "none"}, "notes_on_the_results": {"notes": ["The remaining notes are on the crystal's structure and ground state.", "The crystal lies 12 meV per atom above another structure of this formula, one from OQMD in space group P-3m1."]}, "run_times": {"this_property": ["Our DFT code, r²SCAN single point with Bader charges (8 atoms, 900 k-points): 63 s on 4 vCPUs (Intel Xeon)."]}}